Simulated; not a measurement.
{"title": "HF breaking the Si–N back bond of (*N)₂SiF₂, with H₂O as the proton's relay, on amorphous Si₃N₄ with 4.3 F and 4.3 NH per nm² (after 1 HF), at site 1", "sort": "cleavage of a back bond", "process": "chemical etching, by neutral molecules or atoms in a vacuum, with no ions, light or solvent", "equation": "(*N)₂SiF₂ + HF(g) + H₂O(g) → (*N)SiF₃ + *NH + H₂O(g)", "notation": "A star marks an atom that is bound to the rest of the solid, a dot a dangling bond, and (g) one molecule or atom in the gas.", "surface": "amorphous Si₃N₄ with 4.3 F and 4.3 NH per nm². The surface had already been through (*N)₃SiF + HF(g) → (*N)₂SiF₂ + *NH. Each earlier step gave the lowest such product that a search found, whatever its barrier. The values are those of this slab's site 1 alone, and a glass's other sites can differ widely, even with the same formula.", "molecules": ["HF, hydrogen fluoride", "H₂O, water"], "series": [{"series": "A molecule breaks one of a surface atom's bonds (the etchant: HF; the surface: amorphous Si₃N₄ with 4.3 F and 4.3 NH per nm²; the site: 1; the bond: to *N (a back bond); the atom's end groups: F₂; the atom's bonds to the solid: 2; the earlier steps: 1 × HF)", "what_changes": "the proton's relay", "here": "H₂O"}, {"series": "A molecule breaks one of a surface atom's bonds (the etchant: HF; the proton's relay: H₂O; the atom's end groups: F₂; the atom's bonds to the solid: 2; the earlier steps: 1 × HF; the kind of bond: one to the solid)", "what_changes": "the surface and its site, and where an atom has unlike bonds the one that breaks", "here": "amorphous Si₃N₄ with 4.3 F and 4.3 NH per nm²; site 1; (*N)₂SiF₂; bond to *N (a back bond)"}, {"series": "A molecule breaks one of a surface atom's bonds (the etchant: HF; the proton's relay: H₂O; the surface: amorphous Si₃N₄ with 4.3 F and 4.3 NH per nm²; the site: 1; the atom's end groups at first: F; the kind of bond: one to the solid; the earlier steps' gas: HF)", "what_changes": "the number of earlier steps on that atom", "here": "1, (*N)₂SiF₂, bond to *N (a back bond)"}], "method": {"slab": "The slab was cut from a glass that learned NEP potentials quenched from the melt, and that r²SCAN+rVV10 relaxed to zero stress. Its lower part is held, and the cut bonds there are capped with H. The learned PET-MAD-S 1.6 annealed both the glass and the slab's top, and r²SCAN+rVV10 then chose among several forms. For this record DFT relaxed all but the 39 held atoms of the slab's 97 (Si₃₁N₄₁H₁₉F₆), in a periodic cell of 10.73 by 10.87 Å at 87° (1.16 nm²) that is 25 Å high. The cell's sides and the held atoms' places were set beforehand, with our DFT code, another plane-wave PAW code.", "dft": "Plane-wave PAW DFT in VASP 6.6.1, with a cutoff of 500 eV, the Γ point alone, Gaussian smearing of 0.01 eV and a dipole correction. Each gas is one molecule in a box, at the same cutoff. The PAW datasets are VASP's F_GW_new, H_GW, N_GW_new, O_GW_new and Si, whose projectors are applied in real space on slabs. Structures were converged on r²SCAN+rVV10's own forces, to 0.03 eV/Å unless a doubt says otherwise, by our optimiser, in which a learned potential only chooses the next point. Each energy is then a single point from a fresh start, with its total moment held at a whole number. Where a closed shell on a slab had orbitals that polarise easily, or a narrow gap, a start with opposed moments was tried too, and a triplet if that won, if the gap was narrow or, in r²SCAN+rVV10, if one atom had filled and empty levels close together. A molecule with a small gap was tried at other total moments. Other methods began from r²SCAN+rVV10's moments, and on a slab kept an open shell's total. The lowest state is given, and that search can miss a lower one. The values in HSE06-D3(BJ), rev-vdW-DF2 and RPBE are such single points on r²SCAN+rVV10's structures, and not those methods' own minima or saddles. RPBE has no dispersion term, so can put a state that dispersion binds, as it does a large adsorbed molecule, far too high. Short launches in RPBE start each run, seed its spins, and print the charges of r²SCAN+rVV10's orbitals, which they then hold still. Their energies and forces, of which VASP can warn, aren't used. HSE06's exact exchange is on VASP's coarser grid (PRECFOCK = Fast), which by an estimate puts about 1% of such cases off by 0.02 to 0.05 eV, or over 10% of a small value.", "search": "Paths were searched with the potential PET-MAD (PET-MAD-S 1.6, learned from r²SCAN without spin), with D3(BJ) added. From 2 choices of reacting atoms it relaxed 172 poses with the bonds half made, tried to climb from 22 of them to saddles, and drove the bonds from 16 other starts, and found 16 paths, repeats included. 7 of the lowest paths were then tried in DFT. The record gives one that runs downhill from the gas if there is one, and otherwise the lowest, preferring those without side reactions. Each saddle has a negative curvature in DFT, and was followed down on both sides. A lower path, or another reaction altogether, may exist. Any barrier between the gas and the path's start wasn't searched for in DFT. Beside those counts, a second search from 35 new starts, with another learned potential, offered DFT two further paths. The path that is given came from it. The lowest product was also sought by a second search, from new starts. Adsorbed forms were then sought again, by 236 relaxations on PET-MAD, this time also keeping those in which a proton passes to a base. DFT relaxed none of the new forms.", "zero_point_terms": "They are harmonic, from the vibrations of 12 atoms at and around the reacting bonds, with all the others held. DFT's are from central differences of 0.03 Å, which soften the turning of an X–H, so that a free H₂'s or HF's reads up to about 200i cm⁻¹. "}, "known_errors": ["Where 17 saddles from the same search were set against experiments, mostly for small molecules on silicon and metals, r²SCAN+rVV10's energy from the gas was off by 0.38 eV on average (70% of their mean size), and too low in 16. Against seven measured activation energies of eliminations from silanes, halodisilanes and germanes in the gas, r²SCAN+rVV10 with zero-point terms was off by 0.18 eV on average (8%), and missed our mark on the changes between like reactions (0.28 eV off, or about 100% of their mean size). On those molecules ωB97M-V (7%) and CCSD(T) (5%) met our marks. The highest step of one atom's removal didn't predict the measured activation energies of eight whole etches of Si and SiO₂, and missed our mark. Three of those, all by halogens or their atoms, had a stage for which no path to a stable product was found, and the other five were off by 0.8 eV on average (about 80%). These checks, and any counts of repeated searches, are from calculations in our DFT code, another code. The quickest 26 of 28 steps that were searched afresh in both codes had the same sort of outcome, though in one a search found only a part of the path. Their r²SCAN+rVV10 barriers and other energies differed by a mean 0.018 eV (under 2%), and by at most 0.05 eV but for two reaction energies (0.13 and 0.28 eV), whose searches probably found different products. The other 2 weren't compared.", "In a random 44 steps with a whole barrier, a harder search from another seed moved that by a mean 0.04 eV (3%), and lowered no highest saddle by over 0.05 eV, but in two it found only a barrier 0.3 or 0.5 eV (5 or 48%) higher. Of eight with a partial or stray path, it lowered one by 1.05 eV (75% of those barriers' mean). Of 11 with no barrier, it gave a saddle in one. ", "Energies are electronic ones, extrapolated to no smearing, with no zero-point, thermal or entropy terms and no spin–orbit coupling. They hold for this slab and coverage, and the slab's size wasn't varied for this case.", "A lower adsorbed form may still lie nearby. ", "A surface that earlier steps prepared may not be in its lowest form. "], "doubts": ["This is one patch of 1.2 nm² of one glass, whose sites differ from each other and from other patches'. Its top has tetrahedra that share an edge, which may be unusually reactive.", "Some of these results are doubtful; see the notes after them."], "reacting_bonds": {"mechanism_searched": "The reacting Si atom gains F, and the N atom from which it parts gains H. The proton goes by way of H₂O, which takes it and gives up one of its own.", "site_and_mechanism": "by a relay", "bonds_to_form": ["Si71–F98", "O100–H99", "N70–H101"], "bonds_to_break": ["F98–H99", "O100–H101", "Si71–N70"]}, "outcome": "One saddle was found on the path.", "values": [{"quantity": "barrier, for a part of the step", "definition": "The energy of the saddle less that of the adsorbed complex. The path itself starts 0.13 eV above the latter, and no barrier between those two was calculated.", "eV": {"r²SCAN+rVV10": 1.15, "HSE06-D3(BJ)": 1.29, "rev-vdW-DF2": 1.15, "RPBE": 1.36}, "agreement": "The slab's 3 methods with dispersion span 0.14 eV, or 12% of r²SCAN+rVV10's value.", "zero_point_term_to_add_eV": {"r²SCAN+rVV10": -0.07}}, {"quantity": "saddle's energy from the gas, for a part of the step", "definition": "The energy of the saddle less that of the reactants apart. It's negative where the saddle lies below the gas's level.", "eV": {"r²SCAN+rVV10": -0.06, "HSE06-D3(BJ)": 0.19, "rev-vdW-DF2": 0.03, "RPBE": 0.85}, "agreement": "The slab's 3 methods with dispersion disagree on the sign, and span 0.25 eV. RPBE, without dispersion, has the opposite sign to r²SCAN+rVV10.", "zero_point_term_to_add_eV": {"r²SCAN+rVV10": 0.1}}, {"quantity": "reverse barrier, for a part of the step", "definition": "The energy of the saddle less that of the path's end.", "eV": {"r²SCAN+rVV10": 1.54, "HSE06-D3(BJ)": 1.57, "rev-vdW-DF2": 1.39, "RPBE": 1.69}, "agreement": "The slab's 3 methods with dispersion span 0.18 eV, or 12% of r²SCAN+rVV10's value.", "zero_point_term_to_add_eV": {"r²SCAN+rVV10": -0.09}}, {"quantity": "adsorption energy", "definition": "The energy of the adsorbed complex less that of the reactants apart. It's negative where the gas binds, before it reacts. Only places near the reacting sites were searched.", "eV": {"r²SCAN+rVV10": -1.21, "HSE06-D3(BJ)": -1.1, "rev-vdW-DF2": -1.12, "RPBE": -0.51}, "agreement": "The slab's 3 methods with dispersion agree on the sign, and span 0.11 eV, or 9% of r²SCAN+rVV10's value. RPBE, without dispersion, has the same sign as r²SCAN+rVV10.", "zero_point_term_to_add_eV": {"r²SCAN+rVV10": 0.17}}, {"quantity": "reaction energy", "definition": "The energy of the products apart less that of the reactants apart. It's negative where the step releases energy. The surface after was relaxed from this path's end, and may not be in its lowest form.", "eV": {"r²SCAN+rVV10": -1.09, "HSE06-D3(BJ)": -0.93, "rev-vdW-DF2": -0.9, "RPBE": -0.69}, "agreement": "The slab's 3 methods with dispersion agree on the sign, and span 0.19 eV, or 17% of r²SCAN+rVV10's value. RPBE, without dispersion, has the same sign as r²SCAN+rVV10.", "zero_point_term_to_add_eV": {"r²SCAN+rVV10": 0.12}}, {"quantity": "reaction energy to the lowest product found", "definition": "The same equation's energy, to the lowest product of a separate search over sites and conformers, which a learned potential proposed and DFT relaxed. No path to that product was calculated. This case's series take this value. Its route or site: by a relay. In it N66 is bonded to H101, Si63 and Si51; Si71 is bonded to F98, F96, F95 and N70; F98 is bonded to Si71; H101 is bonded to N66.", "eV": {"r²SCAN+rVV10": -1.49, "HSE06-D3(BJ)": -1.37, "rev-vdW-DF2": -1.3, "RPBE": -1.19}, "agreement": "The slab's 3 methods with dispersion agree on the sign, and span 0.19 eV, or 13% of r²SCAN+rVV10's value. RPBE, without dispersion, has the same sign as r²SCAN+rVV10."}, {"quantity": "reaction energy before anything leaves", "definition": "The energy of the path's end less that of the reactants apart.", "eV": {"r²SCAN+rVV10": -1.6, "HSE06-D3(BJ)": -1.38, "rev-vdW-DF2": -1.36, "RPBE": -0.84}, "agreement": "The slab's 3 methods with dispersion agree on the sign, and span 0.24 eV, or 15% of r²SCAN+rVV10's value. RPBE, without dispersion, has the same sign as r²SCAN+rVV10.", "zero_point_term_to_add_eV": {"r²SCAN+rVV10": 0.19}}, {"quantity": "desorption energy of what leaves", "definition": "The energy of the products apart less that of the path's end. It includes the surface's relaxation afterwards, and no barrier to it was searched for. In r²SCAN+rVV10 its surface after the step lies 0.40 eV above the lowest product found, so a better way to the gas may need up to that much less.", "eV": {"r²SCAN+rVV10": 0.51, "HSE06-D3(BJ)": 0.45, "rev-vdW-DF2": 0.46, "RPBE": 0.16}, "agreement": "The slab's 3 methods with dispersion agree on the sign, and span 0.06 eV, or 12% of r²SCAN+rVV10's value. RPBE, without dispersion, has the same sign as r²SCAN+rVV10.", "zero_point_term_to_add_eV": {"r²SCAN+rVV10": -0.07}}], "notes": ["Where two minima follow each other on the path, the saddle between them wasn't located. They can differ in conformation or in bonding.", "No rate is given, since the barrier or the vibrations that were calculated don't support one."], "states": {"about": "All of these are r²SCAN+rVV10's, unless a key names another method. An atom's number is its place in the cell, and a bonded neighbour is any atom within about 1.3 times the sum of the covalent radii, which at a saddle can be a mere contact. Energies count from the surface before the step, with any arriving gas far away. An imaginary wavenumber is from DFT's curvature along a direction that the optimiser's model gave, so its size is roughly a lower limit. Stiff vibrations are the harmonic ones above 1300 cm⁻¹, of the atoms around the reacting bonds alone. A slab's gap and edges are those of the whole thin slab at its k-points, surface states and underside included, so they aren't the material's own. Where a molecule has no bound empty level, its LUMO is a state of its box. The dipole is the whole cell's, and is positive where its positive end is on top. Bader's charges are from VASP's smooth valence density, in basins that critic2 found, and in tests lay up to 0.23 e from those of our DFT code (about 6% of Si's, and 10% of H's). ", "in_order": [{"state": "the surface before the step", "is": "a minimum", "lengths_Å": {"Si71–N70": 1.72}, "bonded_neighbours_Å": {"N70": "Si71 1.72, Si69 1.74, Si60 1.77", "Si71": "F95 1.58, F96 1.58, N70 1.72, N66 1.74"}, "bader_charges_e": {"N70": -2.31, "Si71": 3.19}, "gap_eV": {"r²SCAN+rVV10": 4.18, "HSE06-D3(BJ)": 5.04}, "band_edges_from_the_vacuum_eV": {"r²SCAN+rVV10": {"highest_filled": -6.28, "lowest_empty": -2.1}, "HSE06-D3(BJ)": {"highest_filled": -6.97, "lowest_empty": -1.93}}, "dipole_e_Å": -0.65}, {"state": "the first arriving gas", "is": "a molecule of HF", "lengths_Å": {"F98–H99": 0.92}, "stiff_vibrations_per_cm": [4055], "bonded_neighbours_Å": {"F98": "H99 0.92", "H99": "F98 0.92"}, "bader_charges_e": {"F98": -0.77, "H99": 0.77}, "homo_lumo_gap_eV": {"r²SCAN+rVV10": 9.72, "HSE06-D3(BJ)": 10.73}}, {"state": "the second arriving gas", "is": "a molecule of H₂O", "lengths_Å": {"O100–H101": 0.96}, "stiff_vibrations_per_cm": [1629, 3778, 3882], "bonded_neighbours_Å": {"O100": "H101 0.96, H102 0.96", "H101": "O100 0.96"}, "bader_charges_e": {"O100": -1.25, "H101": 0.62}, "homo_lumo_gap_eV": {"r²SCAN+rVV10": 7.19, "HSE06-D3(BJ)": 7.95}}, {"state": "the adsorbed complex", "is": "a minimum off the path, the lowest that was found with the gas whole, which may lie at another site", "energy_eV": -1.21, "lengths_Å": {"O100–H99": 1.6, "F98–H99": 0.96, "O100–H101": 0.97, "H101–F93": 1.9, "F98–H88": 2.25}, "stiff_vibrations_per_cm": [1620, 3252, 3656, 3794], "bonded_neighbours_Å": {"H88": "N67 1.02", "F93": "Si63 1.62", "F98": "H99 0.96", "H99": "F98 0.96", "O100": "H102 0.97, H101 0.97", "H101": "O100 0.97"}, "bader_charges_e": {"H88": 0.51, "F93": -0.86, "F98": -0.82, "H99": 0.78, "O100": -1.29, "H101": 0.69, "sum over the atoms from the gas": 0.0}, "gap_eV": {"r²SCAN+rVV10": 4.14, "HSE06-D3(BJ)": 5.02}, "dipole_e_Å": -0.56}, {"state": "the path's start", "is": "a minimum", "energy_eV": -1.09, "lengths_Å": {"Si71–F98": 4.22, "O100–H99": 1.62, "N70–H101": 2.74, "F98–H99": 0.96, "O100–H101": 0.97, "Si71–N70": 1.71}}, {"state": "the saddle", "is": "a saddle", "energy_eV": -0.06, "lengths_Å": {"Si71–F98": 1.89, "O100–H99": 1.13, "N70–H101": 1.5, "F98–H99": 1.23, "O100–H101": 1.09, "Si71–N70": 1.83}, "angles_deg": {"H99–F98–Si71": 109, "N70–Si71–F98": 86, "F98–H99–O100": 156, "H101–O100–H99": 86, "O100–H101–N70": 160, "Si71–N70–H101": 99}, "imaginary_wavenumber_per_cm": 527, "stiff_vibrations_per_cm": [1395, 1441, 1608, 1644, 2197, 3758], "bonded_neighbours_Å": {"N70": "Si69 1.78, Si60 1.80, Si71 1.83", "Si71": "F95 1.61, F96 1.61, F98 1.89, N70 1.83, N66 1.83", "F98": "H99 1.23, Si71 1.89", "H99": "O100 1.13, F98 1.23", "O100": "H102 0.97, H101 1.09, H99 1.13", "H101": "O100 1.09"}, "bader_charges_e": {"N70": -2.23, "Si71": 3.21, "F98": -0.81, "H99": 0.7, "O100": -1.27, "H101": 0.62}, "gap_eV": {"r²SCAN+rVV10": 4.15, "HSE06-D3(BJ)": 5.03}, "dipole_e_Å": -0.44}, {"state": "intermediate 1", "is": "a minimum", "energy_eV": -0.69, "lengths_Å": {"Si71–F98": 1.68, "O100–H99": 0.97, "N70–H101": 1.04, "F98–H99": 1.9, "O100–H101": 1.84, "Si71–N70": 1.97}}, {"state": "the path's end", "is": "a minimum", "energy_eV": -1.6, "lengths_Å": {"Si71–F98": 1.57, "O100–H99": 0.96, "N70–H101": 1.01, "F98–H99": 5.69, "O100–H101": 2.7, "Si71–N70": 3.35}, "stiff_vibrations_per_cm": [1625, 3552, 3737, 3850], "bonded_neighbours_Å": {"N70": "H101 1.01, Si69 1.70, Si60 1.74", "Si71": "F98 1.57, F96 1.58, F95 1.59, N66 1.70", "F98": "Si71 1.57", "H99": "O100 0.96", "O100": "H99 0.96, H102 0.97", "H101": "N70 1.01"}, "bader_charges_e": {"N70": -2.0, "Si71": 3.24, "F98": -0.83, "H99": 0.64, "O100": -1.29, "H101": 0.48}, "gap_eV": {"r²SCAN+rVV10": 4.18, "HSE06-D3(BJ)": 5.05}, "dipole_e_Å": -0.22}, {"state": "the surface after the step", "is": "a minimum", "lengths_Å": {"Si71–F98": 1.57, "N70–H101": 1.01, "Si71–N70": 3.36}, "stiff_vibrations_per_cm": [3573], "bonded_neighbours_Å": {"N70": "H101 1.01, Si69 1.70, Si60 1.74", "Si71": "F98 1.57, F96 1.58, F95 1.58, N66 1.71", "F98": "Si71 1.57", "H101": "N70 1.01"}, "bader_charges_e": {"N70": -2.01, "Si71": 3.24, "F98": -0.84, "H101": 0.49}, "gap_eV": {"r²SCAN+rVV10": 4.19, "HSE06-D3(BJ)": 5.07}, "band_edges_from_the_vacuum_eV": {"r²SCAN+rVV10": {"highest_filled": -6.06, "lowest_empty": -1.87}, "HSE06-D3(BJ)": {"highest_filled": -6.73, "lowest_empty": -1.66}}, "dipole_e_Å": -0.51}, {"state": "the leaving gas", "is": "a molecule of H₂O", "lengths_Å": {"O100–H99": 0.96}, "stiff_vibrations_per_cm": [1629, 3778, 3882], "bonded_neighbours_Å": {"H99": "O100 0.96", "O100": "H99 0.96, H102 0.96"}, "bader_charges_e": {"H99": 0.61, "O100": -1.22}, "homo_lumo_gap_eV": {"r²SCAN+rVV10": 7.2, "HSE06-D3(BJ)": 7.96}}]}, "structures": {"about": "Positions in Å of the reacting groups and the atoms that hold them, with the vacuum along +z. The minima and saddles are r²SCAN+rVV10's. The slab is periodic in its plane, so two bonded atoms may be printed a cell apart.", "the path's start": "Si60 4.50 10.65 12.21; N66 2.91 13.53 12.64; Si69 2.20 9.41 12.94; N70 3.21 10.75 13.42; Si71 2.80 12.35 13.88; F95 3.88 12.73 15.01; F96 1.42 12.42 14.65; F98 3.73 8.45 15.22; H99 4.29 9.20 15.42; O100 5.39 10.38 15.57; H101 4.95 11.25 15.49; H102 5.88 10.40 16.40", "the saddle": "Si60 4.52 10.67 12.18; N66 2.89 13.46 12.63; Si69 2.22 9.43 12.89; N70 3.28 10.73 13.48; Si71 2.81 12.38 14.11; F95 4.14 12.98 14.80; F96 1.30 12.84 14.43; F98 2.57 11.55 15.78; H99 3.51 10.78 15.98; O100 4.34 10.07 15.71; H101 4.04 10.22 14.67; H102 5.18 10.53 15.85", "the path's end": "Si60 4.49 10.63 12.25; N66 3.00 13.77 12.77; Si69 2.20 9.31 12.92; N70 3.26 10.51 13.49; Si71 3.26 13.71 14.46; F95 4.27 12.59 14.93; F96 3.94 15.01 15.04; F98 1.92 13.45 15.24; H99 6.47 10.13 16.06; O100 6.14 10.45 15.21; H101 3.55 10.48 14.46; H102 5.82 11.35 15.39"}, "notes_on_the_results": {"doubts": ["Si71–N70 parted between intermediate 1 and the path's end, where no saddle was located, so the saddles given are those of other parts of the step."]}, "run_times": ["search for the lowest product with the learned potential PET-MAD and D3(BJ), 3 runs (97 to 102 atoms): 363 to 532 s each on 16 vCPUs (AMD EPYC, Intel Xeon).", "r²SCAN+rVV10 relaxation in VASP, with the learned potential PET-MAD choosing the steps, 2 runs (95 to 97 atoms): 328 to 342 s each on 16 vCPUs (AMD EPYC).", "r²SCAN+rVV10 single point in VASP, after a rough start in RPBE, 15 runs (95 to 102 atoms): 143 to 576 s each on 32 vCPUs (AMD EPYC, Intel Xeon).", "r²SCAN+rVV10 relaxation of a molecule in VASP, with the learned potential PET-MAD choosing the steps, 3 runs (2 to 3 atoms): 79 to 133 s each on 8 vCPUs (AMD EPYC).", "r²SCAN+rVV10 single point of a molecule in VASP, after a rough start in RPBE, 3 runs (2 to 3 atoms): 91 to 102 s each on 8 vCPUs (AMD EPYC).", "relaxations with the learned potential PET-MAD and D3(BJ) (97 atoms): 327 s on 8 vCPUs (AMD EPYC).", "search for the step's paths with the learned potential PET-MAD and D3(BJ) (102 atoms): 6,540 s on 16 vCPUs (AMD EPYC).", "starts for a second search with the learned potential PET-MAD and D3(BJ) (102 atoms): 314 s on 8 vCPUs (AMD EPYC).", "searches for saddles and their ends with a learned potential, and not DFT (102 atoms): 133 s on one shared H100.", "single points on a second search's paths with the learned potential PET-MAD and D3(BJ) (102 atoms): 160 s on 4 vCPUs (AMD EPYC).", "r²SCAN+rVV10 relaxation in VASP, with the learned potential PET-MAD choosing the steps, 9 runs (97 to 102 atoms): 179 to 676 s each on 32 vCPUs (AMD EPYC, Intel Xeon).", "r²SCAN+rVV10 search for saddles and their ends in VASP, with the learned potential PET-MAD choosing the steps (102 atoms): 7,512 s on 32 vCPUs (AMD EPYC).", "first guesses at the step's saddles with the learned potential PET-MAD and D3(BJ) (99 atoms): 391 s on 16 vCPUs (AMD EPYC).", "relaxations with a learned potential, and not DFT (99 atoms): 40 s on one shared H100.", "checks of the proposed structures with the learned potential PET-MAD and D3(BJ) (99 atoms): 25 s on 8 vCPUs (Intel Xeon).", "rev-vdW-DF2 single point in VASP, after a rough start in RPBE, 6 runs (97 to 102 atoms): 109 to 218 s each on 16 vCPUs (AMD EPYC, Intel Xeon).", "RPBE single point in VASP, after a rough start in RPBE, 6 runs (97 to 102 atoms): 85 to 158 s each on 16 vCPUs (AMD EPYC, Intel Xeon).", "HSE06-D3(BJ) single point in VASP, after a rough start in RPBE, 6 runs (97 to 102 atoms): 155 to 297 s each on 32 vCPUs (AMD EPYC, Intel Xeon).", "rev-vdW-DF2 single point of a molecule in VASP, after a rough start in RPBE, 3 runs (2 to 3 atoms): 33 to 38 s each on 8 vCPUs (AMD EPYC, Intel Xeon).", "RPBE single point of a molecule in VASP, after a rough start in RPBE, 3 runs (2 to 3 atoms): 19 to 20 s each on 8 vCPUs (AMD EPYC, Intel Xeon).", "HSE06-D3(BJ) single point of a molecule in VASP, after a rough start in RPBE, 3 runs (2 to 3 atoms): 25 to 30 s each on 8 vCPUs (AMD EPYC, Intel Xeon).", "r²SCAN+rVV10 force constants by finite differences in VASP, 5 runs (97 to 102 atoms): 1,908 to 7,351 s each on 32 vCPUs (AMD EPYC, Intel Xeon).", "r²SCAN+rVV10 force constants by finite differences in VASP, 3 runs (2 to 3 atoms): 263 to 425 s each on 8 vCPUs (AMD EPYC, Intel Xeon).", "search for adsorbed complexes with the learned potential PET-MAD and D3(BJ), 2 runs (102 atoms): 669 to 740 s each on 16 vCPUs (Intel Xeon)."]}